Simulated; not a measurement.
{"formula": "MgV4O10", "space_group": "P-1", "property": "relaxed structure and formation energy", "method": {"name": "r²SCAN+U (U = 1 eV on V)", "program": "dft", "known_error": "On oxides and halides with a U in our tests, it missed measured formation enthalpies by 0.03 eV per atom and volumes by 1% on average. Its competing phases and elements may have used one too. Put on one zero, their energies agreed within 0.13 meV per atom in nine of ten, but about one magnetic run in fifty ended in another state."}, "notes": ["A learned potential took the relaxation's first steps, and DFT finished it. No distortion of lower symmetry was looked for, except any that an order of spins or orbitals brings, so the crystal may be unstable against one.", "The hull is built from a list of measured and predicted phases of these elements, in the same method. Most of those were relaxed by a learned potential and then loosely by DFT, which in a few left the potential's cell as it was.", "The energies of the metals with a U, and of O₂, F₂ and Cl₂, each have a shift that is fitted to measured formation enthalpies.", "A label such as V1 counts that element's sites, in the structure's order.", "The formation energy is relative to hcp Mg, V's fitted energy and O₂'s fitted energy.", "The relaxed crystal is itself among the listed phases, one from the Materials Project.", "In our tests on six oxides and oxyhalides of Ti or V with one d electron, the gap in r²SCAN with a U was 0.1 to 0.7 eV too narrow in three, but about 0.8 too wide in the three whose measured gaps are only 0.1 to 0.2 eV.", "r²SCAN+U can choose the wrong magnetic order, or give one to a crystal that really has none.", "A U can give moments to a compound with one d electron that really has none, as it does the metal SrVO₃, and VO₂, whose ions really pair."], "caution": "Some of these results are doubtful; see the notes after them.", "values": {"formation_energy_eV_per_atom": -2.495, "energy_above_hull_meV_per_atom": 20, "band_gap_eV": 1.14, "gap_is_direct": false, "least_direct_gap_eV": 1.24, "density_g_per_cm3": 3.54, "volume_Å3_per_atom": 12.13, "magnetic_order": "ferromagnetic", "kind_of_order_is_decided_in_this_method": false, "net_moment_μB_per_formula_unit": 2.0, "dimensions_of_bonding": 3, "is_polar": false, "nearest_neighbours_Å": {"V–O": 1.67, "Mg–O": 2.03}, "neighbours": {"Mg": "6 O (2 at 2.03, 2 at 2.07 and 2 at 2.13 Å) [MgO₆ octahedron, angles 77 to 103°]", "V1": "6 O at 1.72 to 2.10 Å [VO₆ octahedron, uneven bonds, angles 79 to 109°]", "V2": "4 O at 1.67 to 1.75 Å [VO₄ tetrahedron]", "O1 and O2": "2 V (1 at 1.72 to 1.75 and 1 at 1.98 to 2.10 Å) and 1 Mg at 2.03 to 2.07 Å", "O3": "2 V at 1.71 and 1.87 Å (142° apart)", "O4": "2 V at 1.72 and 2.04 Å and 1 Mg at 2.13 Å", "O5": "2 V at 1.67 and 1.97 Å (144° apart)"}, "shortest_distances_of_other_pairs_Å": {"V–V": 2.96, "Mg–V": 2.98}, "lowest_mixture_of_other_formulas": [{"formula": "MgV2O6", "space_group": "C2/c", "share_of_atoms": 0.6, "formation_energy_eV_per_atom": -2.549, "structure_is_by_analogy": true}, {"formula": "VO2", "space_group": "P2_1/c", "share_of_atoms": 0.4, "formation_energy_eV_per_atom": -2.465, "structure_is_from": "our own calculations"}], "energy_above_that_mixture_meV_per_atom": 20}, "structure": {"cell": {"a": 4.946, "b": 5.268, "c": 7.766, "alpha": 101.8, "beta": 108.23, "gamma": 99.89}, "sites": [["Mg", "1a", 0, 0, 0], ["V", "2i", 0.1553, 0.5965, 0.2072], ["V", "2i", 0.3328, 0.7756, 0.6814], ["O", "2i", 0.057, 0.7481, 0.7789], ["O", "2i", 0.1462, 0.354, 0.9536], ["O", "2i", 0.1866, 0.7742, 0.4499], ["O", "2i", 0.388, 0.9419, 0.1872], ["O", "2i", 0.4772, 0.5123, 0.6943]], "relaxed_in": "r²SCAN+U (U = 1 eV on V)", "before_relaxation": {"source": "a calculated one from the Materials Project", "space_group": "P-1", "cell": {"a": 5.068, "b": 5.368, "c": 7.859, "alpha": 102.05, "beta": 107.68, "gamma": 100.21}, "sites": [["Mg", "1a", 0, 0, 0], ["V", "2i", 0.161, 0.5941, 0.2054], ["V", "2i", 0.3346, 0.7755, 0.684], ["O", "2i", 0.057, 0.7475, 0.7804], ["O", "2i", 0.1416, 0.3513, 0.9527], ["O", "2i", 0.1926, 0.7706, 0.4518], ["O", "2i", 0.3878, 0.9406, 0.1852], ["O", "2i", 0.479, 0.5126, 0.6988]]}}, "notes_on_the_results": {"notes": ["Through its 6 O, Mg shares edges with 4 V, and corners with 4 V. Through its 6 O, V1 shares edges with 2 Mg and 1 V, and corners with 4 V (V–O–V 123 to 144°). Through its 4 O, V2 shares corners with 2 Mg and 4 V (V–O–V 123 to 144°).", "The MgV₂O₆ in the mixture lies 12 meV per atom below a measured form, which is in space group C2/m (COD 1522587).", "Another structure of this formula, one from the Materials Project in space group Pm, lies 41 meV per atom above the crystal.", "The magnetic order is undecided, since the lowest states are too close to rank with confidence.", "The gap depends on the order: in r²SCAN+U and on the same k-points, another state, with opposed spins and no net moment, has a gap that is 0.22 eV wider.", "Occupations of the d shells' natural orbitals, out of 1 for each spin, with U = 1 eV on V: V1, majority 0.96, 0.37, 0.29, 0.25, 0.22 and minority 0.32, 0.26, 0.20, 0.18, 0.10; V2, majority 0.35 × 2, 0.34, 0.31, 0.30 and minority 0.34, 0.33, 0.32, 0.28 × 2.", "The electrons with a U may settle in several states, and this is the lowest that a search found in this cell.", "The band gap is indirect, from the zone-boundary point k = (−0.5, 0.5, 0.5) to Γ. Both edges of the gap belong to the majority spin. The least direct gap within one spin lies at a point near k = (−0.01, 0.08, 0.25). Here k is in the reciprocal axes of the conventional cell."]}, "run_times": {"relaxation_and_ground_state": ["The learned potential PET-OMat, first guess at the structure, which DFT may not use (15 atoms): 9 s on 4 vCPUs (Intel Xeon).", "r²SCAN+U single point, 30 runs (spin-polarised): from 5 s (15 atoms, 60 k-points, light settings) to 62 s (60 atoms, 80 k-points) on 16 vCPUs (AMD EPYC), summing to 6.8 min.", "r²SCAN+U single point, 3 runs (15 atoms, light settings): from 6 s (60 k-points) to 12 s (40 k-points, spin-polarised) on 4 vCPUs (AMD EPYC), summing to 29 s.", "r²SCAN+U search for the lowest filling of the orbitals, 2 runs (15 atoms, 18 k-points, spin-polarised, light settings): 10 to 18 s each on 4 vCPUs (AMD EPYC).", "r²SCAN+U relaxation (15 atoms, 60 k-points, spin-polarised, 9 steps): 13 s on 16 vCPUs (AMD EPYC).", "r²SCAN+U single point with band energies, 3 runs (15 atoms, 320 k-points, spin-polarised): from 22 s (bands at 59 k-points) to 31 s (bands at 202 k-points) on 16 vCPUs (AMD EPYC), summing to 76 s.", "Together these used 2.3 vCPU-hours."]}}